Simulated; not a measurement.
{"material": "amorphous Hf₅₃Zr₂₇Ti₁₅Al₅ oxide", "family": "amorphous high-κ oxides", "design": {"base": "Hf", "second": "Zr", "second_percent": 27, "third": "Al", "third_percent": 5, "fourth": "Ti", "fourth_percent": 15, "nitrogen": 0}, "nominal_atomic_percent": {"Al": 1.68, "Hf": 17.82, "O": 66.39, "Ti": 5.04, "Zr": 9.08}, "method": "One cell of this glass, which learned potentials quenched from the melt and DFT then relaxed. One cell's values scatter about the glass's. Springs kept the hot anions from pairing. So fast a quench leaves more disorder than a real glass has, and the composition may really crystallise or unmix. VASP then calculated the cells in r²SCAN+rVV10 at one k-point, without spin. A cell counts as relaxed if no force is over 0.15 eV/Å. A learned potential proposes how the ions follow a strain or a field, and directions in which it slides are pinned. That can leave one cell's modulus a fifth too high. The moduli are Voigt's averages, an upper bound. Neighbours are counted within 1.32 times the cation's usual distance to its three nearest anions, and their means are over the cations. The mean bond length averages each kind of bond's median. The formation energy is from the elements' crystals and molecules, whose runs had their own cutoff and k-meshes, with no correction. The electrons' responses are plain r²SCAN's. The spectrum is of independent electrons on a finer mesh, with the empty bands raised by HSE06's shift. Tauc's line is fitted where α is 30,000 to 200,000 per cm, and no gap is given where it ends well below the cells' lowest transitions. The index is at 633 nm, from ε∞ in a finite field, with that spectrum's dispersion.", "check_against_measurements": {"summary": "Against measurements on dense films and bulk glasses of oxides and oxynitrides, this method's mean error, and its root-mean-square error in a change, were: density 1% low and 5% (45 cases); Young's modulus 18% low and 21% (29 cases); index 1% high and 3% (34 cases); dielectric constant κ 3% low and 37% (76 cases); Tauc gap 13% low and 23% (31 cases, and 1 with no value). Over amorphous materials of all sorts, they were 1% high and 2% for 50 bond lengths, and 1% high and 13% for 53 coordination numbers. No formation energy or thermal conductivity was compared.", "properties": {"density": {"bar": "met", "least_change_taken_as_resolved": "12%"}, "Young's modulus": {"bar": "missed, with an error in a change of 21% (23% among films), against a bar of 11% and 64% for predicting no change", "least_change_taken_as_resolved": "26%"}, "refractive index": {"bar": "missed, with an error in a change of 4.1% among films, against a bar of 3.5% and 19% for predicting no change", "least_change_taken_as_resolved": "7%"}, "dielectric constant κ": {"bar": "missed, with an error in a change of 37% (45% among films), against a bar of 15% and 90% for predicting no change", "least_change_taken_as_resolved": "57%"}, "Tauc gap": {"bar": "missed, with an error in a change of 23%, against a bar of 9% and 39% for predicting no change", "least_change_taken_as_resolved": "26%"}, "mean bond length": {"bar": "missed, with an error in a change of 2.7% among films, against a bar of 2% and 22% for predicting no change", "least_change_taken_as_resolved": "4%"}, "mean coordination number": {"bar": "missed, with an error in a change of 13% (15% among films), against a bar of 10% and 69% for predicting no change", "least_change_taken_as_resolved": "17%"}}}, "atoms_in_the_cell": {"Al": 2, "Hf": 18, "O": 67, "Ti": 5, "Zr": 9}, "density_g_per_cm3": 7.23, "youngs_modulus_gpa": 115.758, "mean_coordination": 6.176, "mean_bond_length_angstrom": 2.081, "formation_energy_ev_per_atom": -3.612, "static_dielectric_constant": 22.375, "refractive_index": 2.132, "tauc_gap_ev": 4.551, "bulk_modulus_gpa": 107.841, "shear_modulus_gpa": 43.811, "electronic_dielectric_constant": 4.392, "hse06_gap_between_levels_at_gamma_ev": 4.332, "failures": [], "structure_from_the_learned_potential": {"cubic_cell_side_angstrom": 10.746, "positions_angstrom": {"Al": [[6.999, 4.447, 0.096], [1.718, 1.975, 2.055]], "Hf": [[8.615, 5.902, 8.575], [0.983, 7.399, 8.462], [6.729, 7.043, 4.78], [3.159, 3.488, 7.084], [6.398, 3.492, 7.792], [4.056, 6.634, 6.594], [5.971, 0.273, 4.282], [9.366, 0.971, 1.818], [1.316, 10.454, 10.093], [9.72, 6.279, 1.095], [6.897, 8.822, 1.932], [2.126, 6.97, 0.752], [9.334, 2.633, 9.162], [2.486, 1.213, 4.688], [2.392, 5.156, 4.287], [9.151, 8.982, 10.019], [9.393, 5.68, 5.546], [8.823, 1.952, 5.554]], "O": [[0.431, 7.717, 1.77], [5.743, 8.473, 0.311], [1.757, 8.479, 10.074], [7.628, 10.069, 9.422], [1.712, 2.158, 6.448], [1.913, 0.258, 1.187], [5.916, 7.263, 2.905], [0.077, 2.501, 1.433], [2.195, 10.473, 6.221], [5.057, 4.296, 2.615], [6.44, 4.998, 9.238], [4.075, 6.346, 0.34], [8.312, 9.078, 6.837], [9.147, 5.135, 2.538], [9.001, 2.136, 3.404], [1.684, 3.406, 3.368], [7.175, 2.04, 8.882], [8.827, 7.325, 4.592], [10.237, 0.303, 5.63], [0.431, 8.682, 4.63], [6.239, 2.911, 0.469], [7.391, 5.097, 4.688], [3.66, 3.221, 4.966], [4.955, 4.639, 6.915], [4.955, 7.213, 8.438], [2.398, 7.952, 7.144], [4.415, 0.476, 5.473], [3.439, 1.313, 2.845], [2.776, 2.944, 0.918], [9.605, 10.03, 3.012], [0.776, 5.31, 1.007], [6.378, 5.839, 0.915], [7.474, 0.017, 1.498], [10.011, 7.096, 9.77], [1.868, 6.029, 9.585], [10.286, 10.181, 0.502], [7.509, 7.502, 9.321], [5.5, 8.067, 6.048], [2.549, 0.283, 8.621], [8.684, 4.873, 10.543], [7.188, 9.074, 4.014], [8.543, 8.025, 1.047], [7.694, 0.35, 5.202], [10.737, 9.497, 8.557], [7.611, 6.494, 6.858], [4.646, 2.081, 7.64], [10.266, 6.359, 7.279], [5.906, 2.061, 3.409], [9.776, 3.696, 5.211], [8.411, 4.049, 7.773], [5.225, 9.906, 2.789], [10.692, 4.055, 9.118], [2.592, 9.864, 3.773], [2.953, 6.037, 2.518], [2.986, 8.691, 1.561], [2.476, 5.257, 6.389], [5.295, 10.135, 8.033], [2.928, 7.258, 4.839], [0.327, 1.389, 9.347], [8.607, 1.759, 0.121], [0.441, 5.536, 4.361], [6.896, 2.756, 5.935], [4.855, 5.79, 4.728], [4.787, 0.652, 0.62], [9.516, 1.695, 7.432], [2.949, 3.684, 8.989], [0.908, 0.971, 3.394]], "Ti": [[2.094, 8.757, 5.302], [3.702, 10.268, 1.883], [5.628, 6.895, 10.133], [4.808, 6.03, 2.115], [3.997, 0.364, 7.409]], "Zr": [[10.38, 3.753, 3.2], [0.567, 0.637, 7.348], [0.784, 9.524, 2.668], [1.525, 4.02, 10.25], [9.066, 9.405, 4.993], [5.704, 3.875, 4.639], [6.667, 8.597, 7.751], [6.718, 0.848, 10.452], [4.647, 2.517, 1.658]]}}, "structure_relaxed_by_dft": {"cubic_cell_side_angstrom": 10.743, "positions_angstrom": {"Al": [[6.996, 4.446, 0.097], [1.735, 1.972, 2.039]], "Hf": [[8.617, 5.895, 8.57], [0.98, 7.377, 8.461], [6.726, 7.05, 4.815], [3.146, 3.485, 7.084], [6.392, 3.487, 7.789], [4.058, 6.632, 6.614], [5.959, 0.262, 4.285], [9.385, 0.967, 1.818], [1.321, 10.446, 10.088], [9.704, 6.28, 1.095], [6.907, 8.825, 1.953], [2.119, 6.958, 0.752], [9.323, 2.621, 9.149], [2.462, 1.225, 4.676], [2.406, 5.151, 4.292], [9.157, 8.972, 10.021], [9.4, 5.674, 5.526], [8.83, 1.962, 5.531]], "O": [[0.42, 7.707, 1.759], [5.763, 8.483, 0.32], [1.731, 8.466, 10.074], [7.635, 10.066, 9.429], [1.715, 2.148, 6.446], [1.951, 0.276, 1.157], [5.921, 7.255, 2.913], [0.105, 2.513, 1.399], [2.18, 10.466, 6.211], [5.044, 4.306, 2.631], [6.446, 4.998, 9.237], [4.077, 6.371, 0.346], [8.283, 9.108, 6.815], [9.127, 5.142, 2.553], [9.019, 2.154, 3.385], [1.695, 3.373, 3.393], [7.175, 2.047, 8.892], [8.829, 7.329, 4.59], [10.251, 0.32, 5.604], [0.442, 8.681, 4.627], [6.249, 2.912, 0.482], [7.399, 5.098, 4.709], [3.664, 3.224, 4.976], [4.94, 4.639, 6.94], [4.96, 7.203, 8.45], [2.4, 7.941, 7.15], [4.389, 0.497, 5.464], [3.425, 1.316, 2.839], [2.791, 2.961, 0.931], [9.596, 10.006, 3.002], [0.76, 5.299, 1.025], [6.375, 5.837, 0.914], [7.482, 0.024, 1.527], [10.01, 7.089, 9.768], [1.858, 6.01, 9.598], [10.304, 10.169, 0.512], [7.526, 7.51, 9.328], [5.481, 8.077, 6.067], [2.542, 0.273, 8.608], [8.676, 4.881, 10.544], [7.166, 9.056, 4.036], [8.539, 8.023, 1.055], [7.717, 0.366, 5.126], [10.729, 9.495, 8.549], [7.592, 6.519, 6.863], [4.636, 2.084, 7.639], [10.257, 6.362, 7.269], [5.894, 2.053, 3.417], [9.796, 3.696, 5.194], [8.402, 4.054, 7.75], [5.228, 9.906, 2.783], [10.652, 4.073, 9.119], [2.603, 9.86, 3.764], [2.955, 6.034, 2.52], [2.961, 8.69, 1.56], [2.472, 5.257, 6.387], [5.292, 10.146, 8.023], [2.93, 7.247, 4.84], [0.324, 1.396, 9.346], [8.621, 1.742, 0.119], [0.454, 5.536, 4.336], [6.896, 2.746, 5.934], [4.866, 5.795, 4.761], [4.805, 0.651, 0.632], [9.509, 1.69, 7.415], [2.897, 3.657, 8.989], [0.89, 0.942, 3.338]], "Ti": [[2.113, 8.756, 5.292], [3.702, 10.266, 1.879], [5.643, 6.9, 10.14], [4.811, 6.04, 2.116], [3.985, 0.371, 7.398]], "Zr": [[10.396, 3.766, 3.169], [0.549, 0.62, 7.346], [0.79, 9.5, 2.665], [1.484, 3.987, 10.266], [9.072, 9.411, 4.975], [5.709, 3.874, 4.647], [6.667, 8.605, 7.764], [6.729, 0.844, 10.466], [4.658, 2.524, 1.669]]}}, "run_times": ["melt and quench on the learned potential PET-MAD-S 1.6 (with VASP's single points, to correct its pressure), 6 runs (99 to 101 atoms): 4,693 to 10,815 s each on 4 vCPUs (AMD EPYC, Intel Xeon).", "r²SCAN+rVV10 relaxation in VASP, 6 runs (99 to 101 atoms): 492 to 1,684 s each on 16 vCPUs (AMD EPYC, Intel Xeon).", "r²SCAN response to a field in VASP, 4 runs (101 atoms): 1,739 to 2,187 s each on 16 vCPUs (AMD EPYC).", "r²SCAN+rVV10 force constants in VASP, 4 runs (101 atoms): 813 to 1,020 s each on 16 vCPUs (AMD EPYC, Intel Xeon).", "r²SCAN+rVV10 elastic constants in VASP, 6 runs (99 to 101 atoms): 1,218 to 2,927 s each on 16 vCPUs (AMD EPYC, Intel Xeon).", "HSE06 levels in VASP, 4 runs (101 atoms): 277 to 307 s each on 16 vCPUs (AMD EPYC).", "r²SCAN optical spectrum in VASP, 4 runs (101 atoms): 989 to 1,489 s each on 16 vCPUs (AMD EPYC, Intel Xeon)."]}